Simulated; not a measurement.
{"formula": "Na", "space_group": "Im-3m", "property": "the bulk modulus, at the volume where the RPA's energy is least", "method": {"name": "the RPA on the bulk modulus, starting from the crystal as relaxed in r²SCAN", "program": "our DFT code", "by_quantity": ["bulk modulus: RPA"], "in_general": "Exact exchange plus correlation in the random-phase approximation (RPA), on r²SCAN's orbitals, at five volumes, without vibrations. The ground state's own method gives the curve's shape. Against measurements listed by Goldzak et al. (2022) and Levämäki et al. (2014), it missed on average by 2% for seven simple insulators, 4% for ten nonmagnetic transition metals and 7% for five soft metals. r²SCAN missed by 3, 8 and 6%. VASP gives the exchange and correlation energies, or our DFT code for a soft metal, and in a check the other repeats them. Our own scripts choose the cells, combine and extrapolate the runs, and fit the curve.", "caveats": ["The error is judged from the energies' scatter and their changes with the settings, and from the error of the volume, on which a modulus depends steeply. It leaves out the RPA's own error."]}, "notes": ["Our DFT code calculated the energy by the RPA, with exact exchange, on r²SCAN's orbitals, at 30.84, 34.09, 37.67, 41.63 and 46.01 Å³ per atom.", "The error is judged from the energies' scatter and their changes with the settings, and from the error of the volume, on which a modulus depends steeply. It leaves out the RPA's own error. The calculations went as far as 512 k-points."], "values": {"bulk_modulus_by_the_RPA_in_GPa": 8}, "structure": {"cell": {"a": 4.224}, "sites": [["Na", "2a", 0, 0, 0]], "relaxed_in": "r²SCAN", "starting_structure": "a measured one from the Crystallography Open Database"}, "notes_on_the_results": {"notes": ["Bulk modulus by the RPA: 8 ± 1 GPa, at zero pressure and without vibrations. That is at 36.55 Å³ per atom, where its energy is least.", "From the same cells r²SCAN gives 8 GPa, at its own 37.67 Å³ per atom, and 9 at the RPA's volume.", "At those volumes the RPA's energy lies 28, 4, 0, 14 and 42 meV per atom above the lowest of them, and r²SCAN's figures are 40, 9, 0, 9 and 33.", "r²SCAN's curve is scaled and tilted to fit the RPA's energies, which scatter about it by 0.2 meV per atom. The symmetry is kept, so nothing here tests whether the crystal is stable."], "on_the_method": {"uncertainty_of_the_calculation": {"bulk modulus": "0.93 GPa"}}}, "run_times": {"this_calculation": ["Our DFT code, r²SCAN relaxation in a fixed cell, 5 runs (1 atom, 18×18×18 k-mesh, 1 step): 2 to 4 s each on 4 vCPUs, summing to 17 s.", "Our DFT code, RPA@r²SCAN total energy at reduced cutoffs with its ground state, 10 runs (1 atom, 200 eV response cutoff): from 68 s (6×6×6 k-mesh, 70 empty bands) to 21 min (8×8×8 k-mesh, 104 empty bands) on 16 vCPUs, summing to 80 min.", "Our DFT code, r²SCAN single point, 5 runs (1 atom, 800 eV cutoff): from 4 s (21×21×21 k-mesh) to 6 s (24×24×24 k-mesh) on 4 vCPUs (Intel Xeon), summing to 24 s.", "Our DFT code, RPA@r²SCAN total energy with its ground state, 5 runs (1 atom, 6×6×6 k-mesh, 400 eV response cutoff): from 89 s (198 empty bands) to 4.2 min (296 empty bands) on 16 vCPUs (AMD EPYC), summing to 14 min.", "Together these used 25 vCPU-hours."]}}